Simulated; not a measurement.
{"formula": "Ba3ScNp2O9", "space_group": "Cm", "property": "relaxed structure and formation energy", "method": {"name": "r²SCAN+U (U = 1 eV on Np)", "program": "dft", "known_error": "On 18 oxides and halides of Np and Pu in our tests, each left out of the fit of its elements' energies, it missed measured formation enthalpies by 0.04 eV per atom on average, but, partly against estimated enthalpies, it put some halides 0.05 to 0.27 too low."}, "notes": ["A learned potential took the relaxation's first steps, and DFT finished it. No distortion of lower symmetry was looked for, except any that an order of spins or orbitals brings, so the crystal may be unstable against one.", "The values with spin–orbit coupling rest on a further run, with no atom moved and the spins started along c. All the others leave it out.", "The hull is built from a list of measured and predicted phases of these elements, in the same method. Most of those were relaxed by a learned potential and then loosely by DFT, which in a few left the potential's cell as it was.", "The energies of the metals with a U, and of O₂, F₂ and Cl₂, each have a shift that is fitted to measured formation enthalpies.", "A label such as Ba1 counts that element's sites, in the structure's order.", "The formation energy is relative to bcc Ba, hcp Sc (ferromagnetic in r²SCAN, unlike the real metal; the moments lower that metal by about 40 meV per Sc atom), Np's fitted energy and O₂'s fitted energy.", "Our list of phases has no other structure of this formula, so none was compared.", "The moments on neptunium are the spins alone, without the orbital moment, which opposes the spin and is usually as large or larger. The real moments on neptunium, and their order, may be quite different, or they may vanish.", "Neptunium has no stable isotope, so this crystal is radioactive.", "Its gap is called direct or indirect in the zone of the magnetic cell, which is twice as large as the crystal's primitive cell and folds its bands.", "The formation energy isn't corrected for spin–orbit coupling.", "In our tests on NpO₂ and PuO₂, the gap in r²SCAN+U was 0.9 to 1.4 eV too narrow (against the measured gaps in McCleskey et al., J. Appl. Phys. 113, 013515, 2013).", "With spin–orbit coupling a gap in r²SCAN+U is usually too narrow, so it needn't be nearer the real one than the gap without.", "r²SCAN+U can choose the wrong magnetic order, or give one to a crystal that really has none.", "With a U, an order of the f orbitals can distort a crystal far more than it really does."], "caution": "Some of these results are doubtful; see the notes after them.", "values": {"formation_energy_eV_per_atom": -3.451, "energy_above_hull_meV_per_atom": 23, "band_gap_eV": 1.53, "gap_is_direct": false, "least_direct_gap_eV": 1.56, "density_g_per_cm3": 7.43, "volume_Å3_per_atom": 16.01, "magnetic_order": "antiferromagnetic", "kind_of_order_is_decided_in_this_method": true, "net_moment_μB_per_formula_unit": 0.0, "band_gap_with_spin_orbit_eV": 1.31, "dimensions_of_bonding": 3, "is_polar": true, "nearest_neighbours_Å": {"Np–O": 2.08, "Sc–O": 2.08, "Ba–O": 2.81}, "neighbours": {"Ba1, Ba2 and Ba3": "12 O at 2.81 to 3.38 Å [BaO₁₂ cuboctahedron]", "Sc": "6 O (3 at 2.08, 2 at 2.16 and 1 at 2.19 Å) [ScO₆ octahedron, angles 86 to 93°]", "Np1": "6 O at 2.18 to 2.28 Å [NpO₆ octahedron, angles 87 to 95°]", "Np2": "6 O at 2.08 to 2.17 Å [NpO₆ octahedron]", "O1 and O6": "2 Np at 2.11 to 2.28 Å (167 to 169° apart) and 4 Ba at 2.88 to 3.38 Å", "O2, O3, O4 and O5": "1 Np at 2.08 to 2.21 Å, 1 Sc at 2.08 to 2.19 Å and 4 Ba at 2.81 to 3.25 Å"}, "shortest_distances_of_other_pairs_Å": {"Ba–Np": 3.6, "Ba–Sc": 3.68}, "lowest_mixture_of_other_formulas": [{"formula": "Ba2ScNpO6", "space_group": "Fm-3m", "share_of_atoms": 0.667, "formation_energy_eV_per_atom": -3.489, "structure_is_by_analogy": true}, {"formula": "BaNpO3", "space_group": "Pnma", "share_of_atoms": 0.333, "formation_energy_eV_per_atom": -3.444, "structure_is_by_analogy": true}], "energy_above_that_mixture_meV_per_atom": 23}, "structure": {"cell": {"a": 10.553, "b": 6.076, "c": 7.491, "beta": 90.41}, "sites": [["Ba", "2a", 0, 0, 0], ["Ba", "2a", 0.3306, 0, 0.3097], ["Ba", "2a", 0.6643, 0, 0.655], ["Sc", "2a", 0.6637, 0, 0.1571], ["Np", "2a", 0.0009, 0, 0.4801], ["Np", "2a", 0.3328, 0, 0.8293], ["O", "2a", 0.1872, 0, 0.6349], ["O", "2a", 0.4855, 0, 0.006], ["O", "2a", 0.8268, 0, 0.3141], ["O", "4b", 0.0829, 0.2549, 0.3129], ["O", "4b", 0.2354, 0.2514, 0.9783], ["O", "4b", 0.432, 0.2459, 0.6744]], "relaxed_in": "r²SCAN+U (U = 1 eV on Np)", "before_relaxation": {"source": "a calculated one from the Alexandria database", "space_group": "P-3m1", "cell": {"a": 6.108, "c": 7.514}, "sites": [["Ba", "1a", 0, 0, 0], ["Ba", "2d", "1/3", "2/3", 0.3437], ["Sc", "1b", 0, 0, 0.5], ["Np", "2d", "1/3", "2/3", 0.8265], ["O", "3e", 0.5, 0, 0], ["O", "6i", 0.1652, 0.8348, 0.6639]]}}, "notes_on_the_results": {"notes": ["The crystal's relaxation began in space group P-3m1 with 15 atoms in the primitive cell, and didn't keep that symmetry.", "Through their 12 O, Ba1 and Ba2 each share faces with 6 Ba, 3 Sc and 5 Np, and corners with 12 Ba. Through its 12 O, Ba3 shares faces with 6 Ba, 2 Sc and 6 Np, and corners with 12 Ba. Through its 6 O, Sc shares faces with 8 Ba, and corners with 6 Np. Through its 6 O, each Np shares faces with 8 Ba, and corners with 3 Sc and 3 Np (Np–O–Np 167 to 169°).", "Occupations of the f shells' natural orbitals, out of 1 for each spin, with U = 1 eV on Np: Np1, majority 0.99 × 3, 0.15, 0.14, 0.13, 0.00 and minority 0.11 × 3, 0.04 × 3, 0.00; Np2, majority 1.00, 0.99, 0.31, 0.27, 0.19, 0.10 × 2 and minority 0.20, 0.17 × 2, 0.09 × 2, 0.06, 0.00. These 5f orbitals are found without spin–orbit coupling, which would mix them, so the real states are combinations of them.", "The electrons with a U may settle in several states, and this is the lowest that a search found in this cell. The orbitals with a U have less symmetry than the starting structure, and the atoms were free to follow."]}, "run_times": {"relaxation_and_ground_state": ["The learned potential PET-OMat, first guess at the structure, which DFT may not use (15 atoms): 11 s on 4 vCPUs (Intel Xeon).", "r²SCAN+U single point, 14 runs: from 27 s (15 atoms, 36 k-points, light settings) to 10 min (15 atoms, 36 k-points, spin-polarised) on 4 vCPUs (Intel Xeon), summing to 39 min.", "r²SCAN+U single point, 13 runs (spin-polarised): from 41 s (30 atoms, 25 k-points, light settings) to 3.5 min (30 atoms, 72 k-points) on 16 vCPUs, summing to 20 min.", "r²SCAN+U search for the lowest filling of the orbitals, 3 runs (spin-polarised, light settings): from 85 s (15 atoms, 16 k-points) to 13 min (15 atoms, 18 k-points) on 4 vCPUs (Intel Xeon), summing to 16 min.", "r²SCAN+U relaxation, 2 runs (15 atoms, spin-polarised): 5.4 min (36 k-points, 17 steps) and 20 min (100 k-points, 29 steps) on 16 vCPUs (Intel Xeon).", "r²SCAN+U single point with band energies, 3 runs (30 atoms, spin-polarised): from 79 s (16 k-points, bands at 12 k-points) to 4.7 min (72 k-points, bands at 35 k-points) on 16 vCPUs (Intel Xeon), summing to 10 min.", "r²SCAN+U+SOC single point with band energies, 2 runs (30 atoms, 16 k-points): 8.3 min (bands at 12 k-points) and 62 min (with a search for the band edges over many further k-points) on 16 vCPUs (Intel Xeon).", "Together these used 37 vCPU-hours."]}}